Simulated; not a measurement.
{"formula": "K2NpF8", "space_group": "I4/mmm", "property": "magnetic ground state among collinear orders", "method": {"name": "r²SCAN", "program": "dft", "known_error": "On compounds of Ce, Yb and the actinides in our tests, it told rightly whether a magnet has a net moment or is an antiferromagnet in 29 of 41, and gave moments to 30 of 43 that have no magnetic order."}, "notes": ["The moments are spins alone, and a site's is that within a sphere whose radius is about 0.4 of its atom's shortest bond.", "The values with spin–orbit coupling rest on a further run, with no atom moved and the spins started along c. All the others leave it out. A small change in an actinide's spin doesn't show that the coupling matters little.", "A partly filled 5f shell has several states in r²SCAN, and a calculation can end in one that is up to 0.1 eV per atom above the lowest, with another gap and another ranking of the magnetic orders.", "The moments on neptunium are the spins alone, without the orbital moment, which opposes the spin and is usually as large or larger. The real moments on neptunium, and their order, may be quite different, or they may vanish.", "r²SCAN puts the filled 5f levels of neptunium too high and the empty ones too low, so the real gap may be much wider than r²SCAN's, as it was by 1.5 to 2 eV in our tests of three dioxides.", "With spin–orbit coupling a gap in r²SCAN is usually too narrow, so it needn't be nearer the real one than the gap without."], "caution": "Some of these results are doubtful; see the notes after them.", "values": {"magnetic_order": "ferromagnetic", "kind_of_order_is_decided_in_this_method": false, "net_moment_μB_per_formula_unit": 1.0, "magnetisation_T": 0.055, "site_moments_μB": {"Np": 0.94}, "with_spin_orbit": {"sizes_of_spin_moments_μB": {"Np": 0.84}, "net_spin_moment_μB_per_formula_unit": 0.9}, "without_it_on_the_same_k_points": {"sizes_of_spin_moments_μB": {"Np": 0.94}, "net_spin_moment_μB_per_formula_unit": 1.0}, "list_of_orders": [{"order": "spins opposed in none of the Np–Np pairs at 6.28 Å and all at 6.98 Å", "energy_meV_per_magnetic_atom": -0.1}, {"order": "spins opposed in all of the Np–Np pairs at 6.28 Å and half at 6.98 Å", "energy_meV_per_magnetic_atom": -0.1}, {"order": "spins opposed in half of the Np–Np pairs at 6.28 Å and half at 6.98 Å", "energy_meV_per_magnetic_atom": 0.0}, {"order": "parallel spins", "energy_meV_per_magnetic_atom": 0}]}, "structure": {"cell": {"a": 6.282, "c": 10.773}, "sites": [["K", "4d", 0, 0.5, 0.25], ["Np", "2a", 0, 0, 0], ["F", "16m", 0.1943, 0.1943, 0.1134]], "relaxed_in": "r²SCAN", "starting_structure": "a calculated one, made by putting other elements into a structure from the Materials Project or the Crystallography Open Database and relaxing it with the learned potential PET-OMat"}, "ground_state": {"method": "r²SCAN", "program": "dft", "energy_above_hull_meV_per_atom": 25}, "notes_on_the_results": {"notes": ["By their coarse meshes of k-points, the list's energies can be several meV off.", "The lowest orders that were compared lie within 1 meV per magnetic atom of each other, so in this method the crystal would order only below about 10 K, if at all, unless other pairs of spins couple more strongly.", "The crystal lies 25 meV per atom above another structure of this formula, one built by analogy with a form of K₂ReF₈, in space group Pnma.", "The magnetic order is undecided, since the lowest states are too close to rank with confidence. One of them has opposed spins and no net moment, and the values are for another.", "No state is clearly lower than this one, of those found from five collinear starts. The list's distances and energies, per Np, are from rougher runs with fewer k-points, on the structure relaxed from parallel spins. With the full k-points, and relaxed only where that promised a gain, the best other state lies 0.1 meV per Np lower. That is so slight that parallel spins are shown by convention. The list leaves out the state without moments, which lies at +681."]}}